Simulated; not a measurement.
{"formula": "LiNb3Rh4Bi4", "space_group": "I-42m", "property": "spin–orbit splittings at the band edges", "method": {"name": "r²SCAN with spin–orbit coupling", "program": "dft", "known_error": "In our tests on 11 semiconductors with no atom heavier than tellurium, r²SCAN's split-off energies were typically 5% under the measured ones (in Carrier and Wei, arXiv:cond-mat/0403409), while its gaps are usually too narrow, and its spin splittings have had only one test against measurement (Sakano et al., arXiv:1205.3005)."}, "notes": ["The bands, and so the gap, were made self-consistent with spin–orbit coupling, with no atom moved.", "Coordinates of k are in the reciprocal axes of the conventional cell."], "caution": "Some of these results are doubtful; see the notes after them.", "structure": {"cell": {"a": 6.294, "c": 12.488}, "sites": [["Li", "2a", 0, 0, 0], ["Nb", "2b", 0, 0, 0.5], ["Nb", "4d", 0, 0.5, 0.25], ["Rh", "8i", 0.2309, 0.2309, 0.3688], ["Bi", "4c", 0, 0.5, 0], ["Bi", "4e", 0, 0, 0.2331]], "relaxed_in": "r²SCAN", "starting_structure": "a calculated one from the Open Quantum Materials Database"}, "values": {"r²SCAN_gap_without_the_coupling_eV": 0.61, "r²SCAN_gap_with_the_coupling_eV": 0.55, "valence_top_at": "near k = (0.53, 0.46, 0.01)", "conduction_bottom_at": "zone-boundary point k = (0, 0, 1)", "valence_spin_splitting_meV": 50, "valence_spin_splitting_coefficient_α_eV_Å": 0.53, "conduction_spin_splitting_meV": 0, "conduction_spin_splitting_coefficient_α_eV_Å": 0.05}, "ground_state": {"method": "r²SCAN", "program": "dft", "energy_above_hull_meV_per_atom": 0, "magnetic_order": "none"}, "notes_on_the_results": {"notes": ["In so narrow a gap the coupling may have inverted the bands, which this calculation doesn't check.", "Without the coupling, neither edge is a threefold level that lies clear of the other bands, so no split-off energy is given.", "Spins at the valence edge: the band's two branches lie 50 meV apart. The edge lies 0.048 Å⁻¹ from the zone-boundary point k = (0.5, 0.5, 0), where time reversal makes them meet, and 13 meV higher than the band there. Near that point they part by 2αk, with a linear coefficient α of 0.53 eV Å along [1 −1 0], 0.09 along [1 1 0], and next to nothing at right angles to both. The spins keep mostly to one axis, along [1 1 0]. Their component along it makes up 98% of their squared length, with each direction of k weighted by its splitting squared. The points that are equivalent to it, or nearly, have other axes, and over them all the share is 50%. Rashba's pattern makes up 64% of the spins' squared length, with the same weights.", "Spins at the conduction edge: the band's two branches lie within 1 meV of each other. Near the zone-boundary point k = (0, 0, 1) they part by 2αk, with a linear coefficient α of 0.05 eV Å across [0 0 1] and next to nothing along it. The spins turn the opposite way to k as k goes round the point, in Dresselhaus's pattern. Their component along any one axis makes up at most 50% of their squared length, with each direction of k weighted by its splitting squared. Rashba's pattern makes up 0% of the spins' squared length, with the same weights.", "The remaining notes are on the crystal's structure and ground state.", "Spin–orbit coupling narrows the gap in r²SCAN little, if at all. In our tests on such compounds of Pb, Bi or Po, that gap was typically 20 to 30% narrower than HSE06's, which may itself be too wide."]}, "run_times": {"this_property": ["r²SCAN+SOC single point with band energies (12 atoms, 75 k-points, with a search for the band edges over many further k-points): 71 s on 16 vCPUs (Intel Xeon)."]}}